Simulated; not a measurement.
{"formula": "MgAg3Au2", "space_group": "Cmmm", "property": "plasma frequency and Fermi velocity", "method": {"name": "r²SCAN", "program": "The DFT code and BoltzTraP2 26.3.1", "known_error": "In our tests on 28 metals, its plasma frequencies missed the measured ones by 13% in the median and were mostly too high, most of all in the magnets Fe and FeSn, at 1.7 and 2.6 times the measured."}, "notes": ["BoltzTraP2 interpolated the bands from 840 irreducible k-points. The sums over the Fermi surface are at 300 K, without spin–orbit coupling. The plasma frequency is Drude's, unscreened. All electrons are taken to have one mean free path λ, which isn't calculated. Correlations that make electrons heavier are left out."], "structure": {"cell": {"a": 4.061, "b": 12.262, "c": 4.184}, "sites": [["Mg", "2a", 0, 0, 0], ["Ag", "2c", 0.5, 0, 0.5], ["Ag", "4j", 0, 0.1674, 0.5], ["Au", "4i", 0, 0.3381, 0]], "relaxed_in": "r²SCAN", "starting_structure": "a calculated one from the Alexandria database"}, "values": {"plasma_frequency_eV": 7.63, "rms_fermi_velocity_1e5_m_per_s": 12.1, "resistivity_times_mean_free_path_1e-16_ohm_m2": 10.5, "lowest_plasma_frequency_eV": 7.32, "highest_plasma_frequency_eV": 7.93, "resistivity_times_mean_free_path_along_best_axis_1e-16_ohm_m2": 9.97, "resistivity_times_mean_free_path_along_worst_axis_1e-16_ohm_m2": 11.0}, "ground_state": {"method": "r²SCAN", "program": "dft", "energy_above_hull_meV_per_atom": 35, "magnetic_order": "none"}, "notes_on_the_results": {"notes": ["The plasma frequency is 7.93 eV along c, 7.63 along b and 7.32 along a, with a root mean square of 7.63. On their own k-mesh, these sums have 0.26 states per eV and atom at the Fermi level.", "The resistivity times λ is 9.97 × 10⁻¹⁶ Ω m² along c, 10.7 along b and 11.0 along a, with a harmonic mean of 10.5."]}, "run_times": {"this_property": ["r²SCAN single point with band energies (6 atoms, 400 k-points, bands at 132 k-points): 25 s on 4 vCPUs (Intel Xeon).", "r²SCAN single point with band energies, 4 runs (6 atoms, 400 k-points): from 6 s to 15 s (both of those: bands at 320 k-points) on 16 vCPUs, summing to 37 s.", "BoltzTraP2, band interpolation and Boltzmann transport, 3 runs (6 atoms, 4 bands): from 9 s (318 irreducible k-points) to 10 s (132 irreducible k-points) on 4 vCPUs (AMD EPYC), summing to 28 s.", "Together these used 13 vCPU-minutes."]}}